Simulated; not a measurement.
{"material": "amorphous Si₂₆Ti₁₂Ba₆Te₅₆ oxide", "family": "optical oxide films and glasses", "design": {"base": "Te", "second": "Ba", "second_percent": 6, "third": "Si", "third_percent": 26, "fourth": "Ti", "fourth_percent": 12}, "nominal_atomic_percent": {"Ba": 2.04, "O": 65.99, "Si": 8.84, "Te": 19.05, "Ti": 4.08}, "method": "The learned potential PET-MAD-S 1.6 cooled 6 melts of about 100 atoms (starting temperature 3100 to 3700 K) at 68 to 81 K/ps, with its pressure corrected to DFT's, to 45% of their starting temperature, and then to 300 K in a few ps. r²SCAN+rVV10 then relaxed each glass's atoms and volume at 0 K. Springs kept the hot anions from pairing. So fast a quench leaves more disorder than a real glass has, and the composition may really crystallise or unmix. VASP then calculated the cells in r²SCAN+rVV10 at one k-point, without spin. A cell counts as relaxed if no force is over 0.15 eV/Å. A learned potential proposes how the ions follow a strain or a field, and directions in which it slides are pinned. That can leave one cell's modulus a fifth too high. The moduli are Voigt's averages, an upper bound. Neighbours are counted within 1.32 times the cation's usual distance to its three nearest anions, and their means are over the cations. The mean bond length averages each kind of bond's median. The formation energy is from the elements' crystals and molecules, whose runs had their own cutoff and k-meshes, with no correction. The electrons' responses are plain r²SCAN's. The spectrum is of independent electrons on a finer mesh, with the empty bands raised by HSE06's shift. Tauc's line is fitted where α is 30,000 to 200,000 per cm, and no gap is given where it ends well below the cells' lowest transitions. The index is at 633 nm, from ε∞ in a finite field, with that spectrum's dispersion.", "check_against_measurements": {"summary": "Against measurements on dense films and bulk glasses of oxides and oxynitrides, this method's mean error, and its root-mean-square error in a change, were: density 1% low and 5% (45 cases); Young's modulus 18% low and 21% (29 cases); index 1% high and 3% (34 cases); dielectric constant κ 3% low and 37% (76 cases); Tauc gap 13% low and 23% (31 cases, and 1 with no value). Over amorphous materials of all sorts, they were 1% high and 2% for 50 bond lengths, and 1% high and 13% for 53 coordination numbers. No formation energy or thermal conductivity was compared.", "properties": {"density": {"bar": "met", "least_change_taken_as_resolved": "12%"}, "Young's modulus": {"bar": "missed, with an error in a change of 21% (23% among films), against a bar of 11% and 64% for predicting no change", "least_change_taken_as_resolved": "26%"}, "refractive index": {"bar": "missed, with an error in a change of 4.1% among films, against a bar of 3.5% and 19% for predicting no change", "least_change_taken_as_resolved": "7%"}, "dielectric constant κ": {"bar": "missed, with an error in a change of 37% (45% among films), against a bar of 15% and 90% for predicting no change", "least_change_taken_as_resolved": "57%"}, "Tauc gap": {"bar": "missed, with an error in a change of 23%, against a bar of 9% and 39% for predicting no change", "least_change_taken_as_resolved": "26%"}, "mean bond length": {"bar": "missed, with an error in a change of 2.7% among films, against a bar of 2% and 22% for predicting no change", "least_change_taken_as_resolved": "4%"}, "mean coordination number": {"bar": "missed, with an error in a change of 13% (15% among films), against a bar of 10% and 69% for predicting no change", "least_change_taken_as_resolved": "17%"}}}, "density_g_per_cm3": {"mean": 4.578, "standard_error": 0.044, "cells": 6}, "youngs_modulus_gpa": {"mean": 50.206, "standard_error": 2.75, "cells": 6}, "refractive_index": {"mean": 1.974, "standard_error": 0.017, "cells": 4}, "static_dielectric_constant": {"mean": 15.14, "standard_error": 1.168, "cells": 4}, "tauc_gap_ev": {"mean": 3.675, "standard_error": 0.099, "cells": 4}, "mean_coordination": {"mean": 4.433, "standard_error": 0.026, "cells": 6}, "mean_bond_length_angstrom": {"mean": 1.972, "standard_error": 0.005, "cells": 6}, "formation_energy_ev_per_atom": {"mean": -1.941, "standard_error": 0.007, "cells": 6}, "reuss_lower_bound_on_youngs_modulus_gpa": 44.073, "neighbours": {"Ba": {"O": {"number": 8.75, "median_distance_angstrom": 2.838}}, "O": {"Ba": {"number": 0.266, "median_distance_angstrom": 2.838}, "Si": {"number": 0.546, "median_distance_angstrom": 1.628}, "Te": {"number": 1.15, "median_distance_angstrom": 1.948}, "Ti": {"number": 0.322, "median_distance_angstrom": 1.924}}, "Si": {"O": {"number": 4.057, "median_distance_angstrom": 1.628}}, "Te": {"O": {"number": 3.974, "median_distance_angstrom": 1.948}}, "Ti": {"O": {"number": 5.292, "median_distance_angstrom": 1.924}}}, "spectrum": {"note": "Near and below the gap it includes the defect states that so fast a quench leaves.", "photon_energy_ev": [2.7, 3.2, 3.7, 4.2, 4.7, 5.2, 5.7, 6.2, 6.7], "epsilon_2": [0.0, 0.0, 0.003, 0.248, 0.967, 1.891, 3.025, 3.769, 4.088]}, "notes_on_the_results": {"remarks": ["HSE06's highest filled and lowest empty levels at Γ, which may be a defect's, lie 3.88, 3.84, 4.24, 3.58 eV apart in the cells. It puts the six levels on each side of the gap 1.03 eV further apart, on average, than r²SCAN does.", "Tauc's line is fitted to the cells' mean r²SCAN spectrum of independent electrons, raised by that much, where α is 30,000 to 200,000 cm⁻¹. α first reaches 10,000 cm⁻¹ at 4.05 eV and 100,000 cm⁻¹ at 4.75 eV.", "The cells' own indices are 1.972, 1.997, 1.925, 2.001, and those cells' mean density is 4.570 g/cm³."]}, "run_times": ["melt and quench on the learned potential PET-MAD-S 1.6 (with VASP's single points, to correct its pressure), 6 runs (97 to 100 atoms): 4,916 to 11,024 s each on 4 vCPUs (AMD EPYC, Intel Xeon).", "r²SCAN+rVV10 relaxation in VASP, 6 runs (97 to 100 atoms): 637 to 5,976 s each on 16 vCPUs (AMD EPYC).", "r²SCAN response to a field in VASP, 4 runs (100 atoms): 1,182 to 2,744 s each on 16 vCPUs (AMD EPYC, Intel Xeon).", "r²SCAN+rVV10 force constants in VASP, 4 runs (100 atoms): 465 to 1,491 s each on 16 vCPUs (AMD EPYC, Intel Xeon).", "r²SCAN+rVV10 elastic constants in VASP, 6 runs (97 to 100 atoms): 882 to 1,397 s each on 16 vCPUs (AMD EPYC, Intel Xeon).", "HSE06 levels in VASP, 4 runs (100 atoms): 188 to 438 s each on 16 vCPUs (AMD EPYC, Intel Xeon).", "r²SCAN optical spectrum in VASP, 4 runs (100 atoms): 722 to 841 s each on 16 vCPUs (AMD EPYC, Intel Xeon)."]}